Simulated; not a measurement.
{"formula": "AgCoO2", "space_group": "P6_3/mmc", "property": "point defect", "of": {"defect": "interstitial O"}, "method": {"name": "HSE06 supercell at one k-point, with the atoms held where r²SCAN left them after a search in PBEsol, and corrected for its size", "program": "VASP 6.6.1, with our DFT code for the band gap and the permittivities, and pydefect 0.10.1 for the correction"}, "notes": ["Charges from 0 to −2 were calculated, in a supercell of 144 atoms whose images lie 8.6 Å apart. There, at one mean-value k-point, away from Γ, VASP relaxed twelve defect structures with PBEsol, and then, with r²SCAN, the best at each charge that the defect held. A relaxation stops, often at its first step in the second functional, once it is predicted to gain under 4 meV more in the first or 8 meV in the second, and that gain is counted. One that runs out of steps may have up to 50 meV left. The size correction (after Kumagai and Oba) uses a static permittivity of 11.2 to 13.1 by axis.", "Only its likeliest places were calculated, so a lower one may have been missed. Only the nearest neighbours are listed, so longer bonds may be left out. The host's Co may turn high-spin beside a defect, which wasn't sought, so lower states may have been missed.", "HSE06 may make the gap of a non-magnetic compound of Co far too wide, as it does pyrite's by over 1 eV, so levels may lie nearer one edge or both than is given.", "The remaining notes are on the crystal's structure and ground state.", "r²SCAN puts Cu's and Ag's filled d levels too high, so such a compound's gap is typically 0.8 to 1.5 eV too narrow, and can close."], "caution": "Some of these results are doubtful; see the notes after them.", "structure": {"cell": {"a": 2.859, "c": 24.565}, "sites": [["Ag", "2a", 0, 0, 0], ["Ag", "2c", "1/3", "2/3", 0.25], ["Co", "4f", "1/3", "2/3", 0.625], ["O", "4e", 0, 0, 0.0861], ["O", "4f", "1/3", "2/3", 0.1639]], "relaxed_in": "r²SCAN", "starting_structure": "a calculated one from the Materials Project"}, "values": {"host_band_gap_eV": 2.76, "stable_charges": [0], "further_charges_may_be_stable": true, "transition_levels": []}, "ground_state": {"method": "r²SCAN", "program": "our DFT code", "energy_above_hull_meV_per_atom": 0, "magnetic_order": "none"}, "notes_on_the_results": {"notes": ["VASP then ran HSE06 on three of the defect's structures and on the perfect cell, with the atoms held. Those are the states that were stable in r²SCAN or might become so, and the hybrid hasn't tested any other charge. The valence-band top is the perfect cell's highest level, moved by r²SCAN's step from its k-point to the true top, and the gap of 2.8 eV is HSE06's by our DFT code.", "The defect is neutral at every Fermi level, with no level found in the gap. No positive state was found to be stable in the gap. No negative state was found to be stable in the gap (though the crossing (0/−1) lies only 0.50 eV inside the conduction band).", "Counting from the valence-band top, the study from r²SCAN's energies, in the same gap, has (0/−2) at 2.46 eV.", "At a charge of 0, it has 1 O at 1.44 Å.", "At a charge of 0, HSE06 leaves a force of 1.9 eV/Å, net of any in the perfect cell, on an atom, so that state might gain up to some tenths of an eV by relaxing.", "No run was made at a positive charge, since the search stops where PBEsol shows no level of the defect's own for more holes, so such a state isn't ruled out. Not every starting structure settled in the search for a distortion that traps a hole at a charge of −2, so a lower state at a charge of −1 may have been missed."], "on_the_method": {"known_error": "This sort of defect wasn't checked systematically, but donors' levels deeper than 0.1 eV were 0.3 eV from measured ones on average, and anion vacancies' 0.5 eV."}}, "run_times": {"this_property": ["Our DFT code, r²SCAN single point (16 atoms, 64 k-points): 5 s on 4 vCPUs (AMD EPYC).", "Our DFT code, HSE06 single point with band energies (16 atoms, 200 k-points, bands at 4 k-points): 2.2 min on 16 vCPUs (Intel Xeon).", "Our DFT code, r²SCAN single point with band energies (16 atoms, 200 k-points, bands at 4 k-points): 9 s on 4 vCPUs (AMD EPYC).", "Our DFT code, r²SCAN DFPT Γ-point phonons, permittivity and Born charges with their ground state (16 atoms, 242 k-points, further k-points of its own for the field's response): 3.3 min on 16 vCPUs (Intel Xeon).", "pydefect, finite-size charge corrections, 8 runs: 2 to 4 s each on 4 vCPUs, summing to 21 s.", "Its runs, timed or not, include those on the perfect crystal, and the semilocal search for the defect's structures."]}}